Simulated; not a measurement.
{"material": "CuPd(110) on Zr-ended ZrB₂(0001) (aluminium diboride structure)", "family": "metal films on borides", "design": {"metal": "CuPd(110)", "substrate": "ZrB2(0001):Zr"}, "interface": "CuPd(110) on Zr-ended ZrB₂(0001) (aluminium diboride structure)", "metal_structure": "caesium chloride", "model": "A clean film on a clean face, at 0 K. It is strained to a common cell with at least six of its atoms to a layer, and never to a smaller one or a multiple of that, even where the two lattices match, so it usually meets the face at many different sites. The work of adhesion is the work to part them, or twice the metal's surface energy if that is less. The contact angle follows from it by the Young–Dupré equation.", "method": "r²SCAN+rVV10 with PAW at 450 eV, in the DFT code. The learned potential PET-MAD searched for the face's reconstruction and the film's placing, and DFT relaxed the lowest that it found, with the ceramic's lower half held and the film's outer layers rigid. There is no dipole correction. Each material's crystal and surface energy, and an insulator's band edges, were calculated once beforehand, and aren't among this design's timed runs.", "check_against_measurements": {"summary": "The work of adhesion was compared with published wetting, mostly read at second hand (Samsonov 1973, Passerone 2006 and 2007, and others). Nearly all is of liquid drops, whose works were divided by 0.78, the median ratio of the liquids' measured tensions to the calculated surface energies. On 18 pairs, changes were 1.21 J/m² off, against 1.36 for predicting none. All 18 were calculated to wet fully, though 13 were measured at over 90°, perhaps on oxidised faces. Each value is then twice the metal's surface energy, whatever the substrate. With one disputed pair, Cu on TiB₂, the method is no better than predicting no change. The height is unchecked. Those pairs are all on TiB₂, ZrB₂ and HfB₂, so the other borides are unchecked, as are films of Sb, Bi and compounds.", "properties": {"work of adhesion": {"bar": "missed, with an error in a change of 1.21 J/m² where at most 0.45 was allowed, and 55% of signs right where 80% were needed", "least_change_taken_as_resolved": "1.3 J/m²"}}}, "warnings": ["The film is perfectly ordered, and none of its elements is let gather at a face. Its contact angle is only formal."], "work_of_adhesion_J_per_m2": 3.9, "work_to_part_J_per_m2": 4.61, "work_to_part_before_sides_relax_J_per_m2": 4.73, "work_to_part_by_PET_MAD_J_per_m2": 3.97, "given_back_as_sides_relax_J_per_m2": {"film": 0.11, "ceramic": 0.01}, "contact_angle_degrees": 0, "metal_surface_energy_J_per_m2": 1.95, "ceramic_surface_energy_mean_of_both_faces_J_per_m2": 4.35, "first_layer_above_highest_ceramic_atom_angstrom": 2.34, "first_layer_to_nearest_ceramic_atom": {"Cu–B": {"least_angstrom": 4.04, "mean_angstrom": 4.21, "film_atoms": 8, "film_atoms_near_the_least": 6, "near_means_within_angstrom": 0.35}, "Cu–Zr": {"least_angstrom": 2.61, "mean_angstrom": 2.72, "film_atoms": 8, "film_atoms_near_the_least": 8, "near_means_within_angstrom": 0.35}, "Pd–B": {"least_angstrom": 3.99, "mean_angstrom": 4.13, "film_atoms": 8, "film_atoms_near_the_least": 8, "near_means_within_angstrom": 0.35}, "Pd–Zr": {"least_angstrom": 2.58, "mean_angstrom": 2.65, "film_atoms": 8, "film_atoms_near_the_least": 8, "near_means_within_angstrom": 0.35}}, "in_the_top_angstrom_of_a_cell_of_the_bare_face": "1 Zr", "area_angstrom2": 95.4, "film_principal_strains": [0.0108, -0.0521], "angle_as_laid_between_film_shortest_in_plane_bond_and_face_shortest_repeat_degrees": 7.6, "k_mesh": [3, 2, 1], "crystals": ["CuPd is indexed in Pm-3m, with a = 2.966 Å, as DFT relaxed it. It started from the Crystallography Open Database's entry 9008813, which PET-MAD relaxed first."], "structure_relaxed_by_PET_MAD": {"cell_angstrom": [[6.328, 5.48, 0.0], [-7.91, 8.22, 0.0], [0.0, 0.0, 28.601]], "elements": ["B", "B", "B", "B", "B", "B", "B", "B", "B", "B", "B", "B", "B", "B", "B", "B", "B", "B", "B", "B", "B", "B", "Zr", "Zr", "Zr", "Zr", "Zr", "Zr", "Zr", "Zr", "Zr", "Zr", "Zr", "B", "B", "B", "B", "B", "B", "B", "B", "B", "B", "B", "B", "B", "B", "B", "B", "B", "B", "B", "B", "B", "B", "Zr", "Zr", "Zr", "Zr", "Zr", "Zr", "Zr", "Zr", "Zr", "Zr", "Zr", "B", "B", "B", "B", "B", "B", "B", "B", "B", "B", "B", "B", "B", "B", "B", "B", "B", "B", "B", "B", "B", "B", "Zr", "Zr", "Zr", "Zr", "Zr", "Zr", "Zr", "Zr", "Zr", "Zr", "Zr", "Pd", "Pd", "Pd", "Pd", "Pd", "Pd", "Pd", "Pd", "Cu", "Cu", "Cu", "Cu", "Cu", "Cu", "Cu", "Cu", "Pd", "Pd", "Pd", "Pd", "Pd", "Pd", "Pd", "Pd", "Cu", "Cu", "Cu", "Cu", "Cu", "Cu", "Cu", "Cu", "Pd", "Pd", "Pd", "Pd", "Pd", "Pd", "Pd", "Pd", "Cu", "Cu", "Cu", "Cu", "Cu", "Cu", "Cu", "Cu", "Pd", "Pd", "Pd", "Pd", "Pd", "Pd", "Pd", "Pd", "Cu", "Cu", "Cu", "Cu", "Cu", "Cu", "Cu", "Cu"], "positions_angstrom": [[0.001, 1.827, 5.5], [-1.581, 4.567, 5.5], [-3.163, 7.307, 5.5], [-4.745, 10.047, 5.5], [1.583, 4.567, 5.5], [0.001, 7.307, 5.5], [-1.581, 10.047, 5.5], [4.747, 4.567, 5.5], [3.165, 7.307, 5.5], [1.583, 10.047, 5.5], [-6.327, 7.307, 5.5], [-6.328, 9.134, 5.5], [-0.001, 3.654, 5.5], [-1.583, 6.394, 5.5], [-3.165, 9.134, 5.5], [3.163, 3.654, 5.5], [1.581, 6.394, 5.5], [-0.001, 9.134, 5.5], [-1.583, 11.874, 5.5], [4.745, 6.394, 5.5], [-3.165, 3.654, 5.5], [-4.747, 6.394, 5.5], [0.0, 0.0, 7.142], [-1.582, 2.74, 7.142], [-3.164, 5.48, 7.142], [-4.746, 8.22, 7.142], [1.582, 2.74, 7.142], [0.0, 5.48, 7.142], [-1.582, 8.22, 7.142], [-3.164, 10.96, 7.142], [3.164, 5.48, 7.142], [1.582, 8.22, 7.142], [0.0, 10.96, 7.142], [-0.0, 1.827, 8.954], [-1.582, 4.567, 8.954], [-3.164, 7.307, 8.954], [-4.746, 10.047, 8.954], [1.582, 4.567, 8.954], [-0.0, 7.307, 8.954], [-1.582, 10.047, 8.954], [4.746, 4.567, 8.954], [3.164, 7.307, 8.954], [1.582, 10.047, 8.954], [-6.328, 7.307, 8.954], [-6.328, 9.133, 8.954], [0.0, 3.653, 8.954], [-1.582, 6.393, 8.954], [-3.164, 9.133, 8.954], [3.164, 3.653, 8.954], [1.582, 6.393, 8.954], [0.0, 9.133, 8.954], [-1.582, 11.874, 8.954], [4.746, 6.393, 8.954], [-3.164, 3.653, 8.954], [-4.746, 6.393, 8.954], [0.001, 0.001, 10.728], [-1.583, 2.743, 10.734], [-3.162, 5.483, 10.738], [-4.744, 8.223, 10.732], [1.58, 2.743, 10.729], [-0.002, 5.482, 10.742], [-1.578, 8.22, 10.742], [-3.16, 10.958, 10.729], [3.164, 5.479, 10.732], [1.582, 8.219, 10.738], [0.003, 10.959, 10.734], [-0.004, 1.828, 12.512], [-1.584, 4.57, 12.527], [-3.165, 7.317, 12.524], [-4.747, 10.054, 12.504], [1.58, 4.566, 12.514], [0.005, 7.303, 12.533], [-1.572, 10.043, 12.513], [4.755, 4.56, 12.5], [3.169, 7.295, 12.512], [1.584, 10.046, 12.511], [-6.329, 7.314, 12.504], [-6.333, 9.141, 12.501], [-0.006, 3.659, 12.512], [-1.583, 6.398, 12.533], [-3.158, 9.135, 12.514], [3.169, 3.648, 12.503], [1.588, 6.385, 12.524], [0.007, 9.131, 12.528], [-1.574, 11.872, 12.512], [4.751, 6.387, 12.504], [-3.16, 3.655, 12.51], [-4.745, 6.406, 12.512], [6.334, 5.48, 14.24], [-1.588, 2.728, 14.228], [-3.188, 5.489, 14.24], [-4.774, 8.257, 14.23], [1.57, 2.744, 14.218], [0.002, 5.47, 14.266], [-1.576, 8.232, 14.265], [-3.142, 10.96, 14.216], [3.2, 5.447, 14.229], [1.618, 8.214, 14.24], [0.018, 10.973, 14.231], [-0.017, 15.01, 16.546], [3.242, 17.869, 16.541], [-1.844, 17.149, 16.517], [1.182, 20.03, 16.641], [-3.708, 19.186, 16.633], [-0.973, 21.907, 16.642], [-5.857, 21.062, 16.628], [-2.842, 23.948, 16.527], [0.712, 17.533, 16.65], [-2.606, 14.812, 16.583], [-1.233, 19.516, 16.88], [-4.58, 16.912, 16.6], [-3.439, 21.58, 16.885], [-6.434, 18.705, 16.598], [-5.393, 23.562, 16.653], [-8.402, 20.81, 16.575], [1.573, 16.397, 18.832], [-1.577, 13.663, 18.785], [-0.342, 18.43, 18.912], [-3.586, 15.713, 18.814], [-2.376, 20.506, 18.932], [-5.536, 17.772, 18.849], [-4.403, 22.593, 18.916], [-7.496, 19.823, 18.805], [-1.005, 16.054, 18.782], [2.196, 18.789, 18.778], [-2.919, 18.077, 18.82], [0.159, 20.872, 18.848], [-4.914, 20.156, 18.843], [-1.827, 22.938, 18.831], [-6.934, 22.222, 18.778], [-3.76, 24.977, 18.781], [-0.011, 15.018, 21.004], [3.153, 17.758, 21.004], [-1.988, 17.073, 21.004], [1.176, 19.813, 21.004], [-3.966, 19.128, 21.004], [-0.802, 21.868, 21.004], [-5.943, 21.183, 21.004], [-2.779, 23.923, 21.004], [0.582, 17.416, 21.004], [-2.582, 14.675, 21.004], [-1.395, 19.47, 21.004], [-4.559, 16.73, 21.004], [-3.372, 21.526, 21.004], [-6.536, 18.786, 21.004], [-5.35, 23.581, 21.004], [-8.514, 20.84, 21.004], [1.571, 16.388, 23.101], [-1.593, 13.648, 23.101], [-0.406, 18.443, 23.101], [-3.57, 15.703, 23.101], [-2.384, 20.498, 23.101], [-5.548, 17.758, 23.101], [-4.361, 22.553, 23.101], [-7.525, 19.813, 23.101], [-1.0, 16.046, 23.101], [2.164, 18.786, 23.101], [-2.977, 18.1, 23.101], [0.187, 20.841, 23.101], [-4.954, 20.156, 23.101], [-1.79, 22.896, 23.101], [-6.932, 22.211, 23.101], [-3.768, 24.951, 23.101]]}, "structure_relaxed_by_DFT": {"cell_angstrom": [[6.328, 5.48, 0.0], [-7.91, 8.22, 0.0], [0.0, 0.0, 28.601]], "elements": ["B", "B", "B", "B", "B", "B", "B", "B", "B", "B", "B", "B", "B", "B", "B", "B", "B", "B", "B", "B", "B", "B", "Zr", "Zr", "Zr", "Zr", "Zr", "Zr", "Zr", "Zr", "Zr", "Zr", "Zr", "B", "B", "B", "B", "B", "B", "B", "B", "B", "B", "B", "B", "B", "B", "B", "B", "B", "B", "B", "B", "B", "B", "Zr", "Zr", "Zr", "Zr", "Zr", "Zr", "Zr", "Zr", "Zr", "Zr", "Zr", "B", "B", "B", "B", "B", "B", "B", "B", "B", "B", "B", "B", "B", "B", "B", "B", "B", "B", "B", "B", "B", "B", "Zr", "Zr", "Zr", "Zr", "Zr", "Zr", "Zr", "Zr", "Zr", "Zr", "Zr", "Pd", "Pd", "Pd", "Pd", "Pd", "Pd", "Pd", "Pd", "Cu", "Cu", "Cu", "Cu", "Cu", "Cu", "Cu", "Cu", "Pd", "Pd", "Pd", "Pd", "Pd", "Pd", "Pd", "Pd", "Cu", "Cu", "Cu", "Cu", "Cu", "Cu", "Cu", "Cu", "Pd", "Pd", "Pd", "Pd", "Pd", "Pd", "Pd", "Pd", "Cu", "Cu", "Cu", "Cu", "Cu", "Cu", "Cu", "Cu", "Pd", "Pd", "Pd", "Pd", "Pd", "Pd", "Pd", "Pd", "Cu", "Cu", "Cu", "Cu", "Cu", "Cu", "Cu", "Cu"], "positions_angstrom": [[0.001, 1.827, 5.5], [-1.581, 4.567, 5.5], [-3.163, 7.307, 5.5], [-4.745, 10.047, 5.5], [1.583, 4.567, 5.5], [0.001, 7.307, 5.5], [-1.581, 10.047, 5.5], [4.747, 4.567, 5.5], [3.165, 7.307, 5.5], [1.583, 10.047, 5.5], [-6.327, 7.307, 5.5], [-6.328, 9.134, 5.5], [-0.001, 3.654, 5.5], [-1.583, 6.394, 5.5], [-3.165, 9.134, 5.5], [3.163, 3.654, 5.5], [1.581, 6.394, 5.5], [-0.001, 9.134, 5.5], [-1.583, 11.874, 5.5], [4.745, 6.394, 5.5], [-3.165, 3.654, 5.5], [-4.747, 6.394, 5.5], [0.0, 0.0, 7.142], [-1.582, 2.74, 7.142], [-3.164, 5.48, 7.142], [-4.746, 8.22, 7.142], [1.582, 2.74, 7.142], [0.0, 5.48, 7.142], [-1.582, 8.22, 7.142], [-3.164, 10.96, 7.142], [3.164, 5.48, 7.142], [1.582, 8.22, 7.142], [0.0, 10.96, 7.142], [0.0, 1.827, 8.954], [-1.582, 4.567, 8.954], [-3.164, 7.307, 8.954], [-4.746, 10.047, 8.954], [1.582, 4.567, 8.954], [0.0, 7.307, 8.954], [-1.582, 10.047, 8.954], [4.746, 4.567, 8.954], [3.164, 7.307, 8.954], [1.582, 10.047, 8.954], [-6.328, 7.307, 8.954], [-6.328, 9.133, 8.954], [0.0, 3.653, 8.954], [-1.582, 6.393, 8.954], [-3.164, 9.133, 8.954], [3.164, 3.653, 8.954], [1.582, 6.393, 8.954], [0.0, 9.133, 8.954], [-1.582, 11.874, 8.954], [4.746, 6.393, 8.954], [-3.164, 3.653, 8.954], [-4.746, 6.393, 8.954], [-0.0, -0.001, 10.728], [-1.585, 2.741, 10.733], [-3.163, 5.482, 10.737], [-4.744, 8.22, 10.732], [1.581, 2.74, 10.731], [-0.001, 5.481, 10.74], [-1.581, 8.218, 10.74], [-3.163, 10.958, 10.731], [3.162, 5.479, 10.733], [1.581, 8.217, 10.738], [0.002, 10.958, 10.733], [-0.004, 1.826, 12.496], [-1.584, 4.566, 12.513], [-3.163, 7.311, 12.516], [-4.747, 10.05, 12.498], [1.578, 4.569, 12.507], [0.001, 7.306, 12.522], [-1.575, 10.042, 12.5], [4.752, 4.56, 12.491], [3.165, 7.299, 12.507], [1.581, 10.046, 12.503], [-6.328, 7.313, 12.494], [-6.333, 9.137, 12.491], [-0.007, 3.656, 12.5], [-1.583, 6.393, 12.52], [-3.161, 9.129, 12.507], [3.164, 3.648, 12.497], [1.58, 6.388, 12.517], [0.002, 9.131, 12.514], [-1.577, 11.872, 12.496], [4.747, 6.385, 12.495], [-3.163, 3.651, 12.504], [-4.746, 6.4, 12.506], [6.329, 5.478, 14.213], [-1.58, 2.725, 14.214], [-3.188, 5.481, 14.221], [-4.778, 8.247, 14.218], [1.562, 2.738, 14.2], [-0.01, 5.463, 14.239], [-1.578, 8.234, 14.241], [-3.146, 10.961, 14.2], [3.195, 5.45, 14.214], [1.607, 8.218, 14.226], [0.001, 10.972, 14.212], [0.015, 15.029, 16.505], [3.219, 17.853, 16.505], [-1.839, 17.153, 16.481], [1.202, 20.004, 16.618], [-3.73, 19.188, 16.596], [-0.932, 21.914, 16.633], [-5.864, 21.1, 16.621], [-2.844, 23.947, 16.482], [0.703, 17.53, 16.594], [-2.581, 14.797, 16.541], [-1.24, 19.524, 16.807], [-4.584, 16.901, 16.53], [-3.412, 21.576, 16.819], [-6.434, 18.731, 16.518], [-5.376, 23.567, 16.598], [-8.414, 20.827, 16.528], [1.57, 16.394, 18.736], [-1.593, 13.65, 18.705], [-0.357, 18.412, 18.818], [-3.59, 15.719, 18.726], [-2.376, 20.502, 18.848], [-5.562, 17.758, 18.751], [-4.429, 22.579, 18.822], [-7.496, 19.812, 18.711], [-1.011, 16.036, 18.73], [2.182, 18.791, 18.746], [-2.938, 18.08, 18.766], [0.155, 20.849, 18.8], [-4.906, 20.133, 18.79], [-1.86, 22.937, 18.78], [-6.962, 22.218, 18.751], [-3.761, 24.961, 18.733], [-0.011, 15.023, 20.915], [3.153, 17.763, 20.915], [-1.988, 17.078, 20.915], [1.176, 19.818, 20.915], [-3.966, 19.133, 20.915], [-0.802, 21.873, 20.915], [-5.943, 21.188, 20.915], [-2.779, 23.928, 20.915], [0.582, 17.421, 20.915], [-2.582, 14.68, 20.915], [-1.395, 19.476, 20.915], [-4.559, 16.736, 20.915], [-3.372, 21.531, 20.915], [-6.536, 18.791, 20.915], [-5.35, 23.586, 20.915], [-8.514, 20.846, 20.915], [1.571, 16.393, 23.012], [-1.593, 13.653, 23.012], [-0.406, 18.448, 23.012], [-3.57, 15.708, 23.012], [-2.384, 20.503, 23.012], [-5.548, 17.763, 23.012], [-4.361, 22.558, 23.012], [-7.525, 19.818, 23.012], [-1.0, 16.051, 23.012], [2.164, 18.791, 23.012], [-2.977, 18.106, 23.012], [0.187, 20.846, 23.012], [-4.954, 20.161, 23.012], [-1.79, 22.901, 23.012], [-6.932, 22.216, 23.012], [-3.768, 24.956, 23.012]]}, "work_of_adhesion_is_capped": "The calculated work to part is larger than the metal's own work of cohesion, so the work of adhesion is the latter. The work to part is the interface's, and a margin of under about 0.1 J/m² doesn't settle which would break first.", "run_times": ["search of a film's placings with PET-MAD (163 atoms): 49 s on 16 vCPUs (Intel Xeon).", "r²SCAN+rVV10 relaxation of a slab, 5 runs (64 to 163 atoms): 48 to 455 s each on 16 vCPUs (Intel Xeon)."]}